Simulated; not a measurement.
{"formula": "CaMgPtSn", "space_group": "Amm2", "property": "orbital make-up of the electronic states", "method": {"name": "r²SCAN, with Löwdin's projections of the states", "program": "our DFT code", "known_error": "In our tests on 61 crystals, our DFT code and VASP agreed within 0.05 eV on a centre and 1 point on a share nine times in ten, but another choice of orbitals often changes a share by 10 to 60% of itself, and typically moves a centre by 0.1 eV, or by 0.3 for an early metal's d and 0.7 for a metal's p."}, "notes": ["Our DFT code projects the states on free atoms' orbitals, made orthogonal by Löwdin's method, and our own script averages over energy, so counts and shares are approximate.", "A shell's centre is the mean energy of the middle 80% of its filled states, over all its element's atoms, and its marks are the means around their 10% and 90% points. Its count includes its share of the bonds, so a formally empty shell has one too.", "Energies are from the Fermi level, and states are counted down to −12 eV, or −17 for Sn 5s and Sn 5p. A shell may have gaps between its marks, so its centre is a mean and needn't be a level. Weight in a distant band can pull a mark far out, and the centre too.", "Densities of states are of both spins, and are converged to about 5%, except beside narrow peaks and in dips. Those at the Fermi level are averaged over about 0.1 eV, so beside a steep edge they take in its tail.", "The rest of the states lies in shells that aren't named, such as most elements' outer s, or in no orbital, as between the atoms. Most metals' empty p shells aren't projected on, so their neighbours' counts and shares take in part of that weight.", "The empty d shell of Ca is projected on for the shares, and not for the counts.", "The d shell of Ca is wide enough to take in part of the neighbours' states, so its weight at the Fermi level can be too high.", "These states are calculated without spin–orbit coupling, which would split Pt 5d and Sn 5p."], "values": {"filled_shells": {"Pt 5d": {"electrons_per_atom": 9.3, "centre_eV": -3.48, "lower_mark_eV": -4.5, "upper_mark_eV": -2.3}, "Sn 5s": {"electrons_per_atom": 1.6, "centre_eV": -7.61, "lower_mark_eV": -9.5, "upper_mark_eV": -2.6}, "Sn 5p": {"electrons_per_atom": 3.5, "centre_eV": -2.89, "lower_mark_eV": -5.6, "upper_mark_eV": -0.6}}, "states_at_the_fermi_level_per_eV_per_atom": 0.35, "mean_states_per_eV_per_atom_in_ranges_from_the_fermi_level": {"−1.5 to 0 eV": 0.42, "−0.3 to 0 eV": 0.35, "0 to 0.3 eV": 0.36, "0 to 1.5 eV": 0.3}, "shares_at_the_fermi_level_percent": {"Sn 5p": 28, "Ca 3d": 21, "Pt 5d": 10, "Sn 5s": 3, "the rest": 37}, "states_at_the_fermi_level_per_eV_per_atom_of_its_element": {"Ca 3d": 0.3, "Pt 5d": 0.14, "Sn 5s": 0.044, "Sn 5p": 0.39}}, "structure": {"cell": {"a": 7.894, "b": 4.355, "c": 10.407}, "sites": [["Ca", "2a", 0, 0, 0], ["Ca", "2b", 0.5, 0, 0.1296], ["Mg", "4c", 0.1956, 0, 0.7183], ["Pt", "2a", 0, 0, 0.2805], ["Pt", "2b", 0.5, 0, 0.8466], ["Sn", "4c", 0.2998, 0, 0.4153]], "relaxed_in": "r²SCAN", "starting_structure": "a calculated one from the Open Quantum Materials Database"}, "ground_state": {"method": "r²SCAN", "program": "our DFT code", "energy_above_hull_meV_per_atom": 31, "magnetic_order": "none"}, "notes_on_the_results": {"notes": ["Within 1.5 eV of the Fermi level the density of states, per eV and atom and averaged over about 0.1 eV, is highest (0.51) at −1.30 eV. Within 1.5 eV of the Fermi level it is lowest (0.17) at +1.35 eV.", "The remaining notes are on the crystal's structure and ground state.", "The crystal lies 31 meV per atom above another structure of this formula, one from OQMD in space group Cmc2_1."]}, "run_times": {"this_property": ["Our DFT code, r²SCAN single point with density of states, 2 runs (8 atoms, 405 k-points, 2,304-point k-mesh for the density of states): 82 to 94 s each on 16 vCPUs (Intel Xeon).", "Of these, the runs added for the analysis of the shells (methods run: r²SCAN) used 25 vCPU-minutes.", "Of these, the runs added for the analysis of the Fermi level (methods run: r²SCAN) used 22 vCPU-minutes.", "A calculation may also rest on runs that weren't added for it."]}}